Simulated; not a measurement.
{"formula": "Hf", "space_group": "P6/mmm", "property": "orbital make-up of the electronic states", "method": {"name": "r²SCAN, with Löwdin's projections of the states", "program": "our DFT code", "known_error": "In our tests on 61 crystals, our DFT code and VASP agreed within 0.05 eV on a centre and 1 point on a share nine times in ten, but another choice of orbitals often changes a share by 10 to 60% of itself, and typically moves a centre by 0.1 eV, or by 0.3 for an early metal's d and 0.7 for a metal's p."}, "notes": ["Our DFT code projects the states on free atoms' orbitals, made orthogonal by Löwdin's method, and our own script averages over energy, so counts and shares are approximate.", "A shell's centre is the mean energy of the middle 80% of its filled states, over all its element's atoms, and its marks are the means around their 10% and 90% points. Its count includes its share of the bonds, so a formally empty shell has one too.", "Energies are from the Fermi level, and states are counted down to −17 eV. A shell may have gaps between its marks, so its centre is a mean and needn't be a level. Weight in a distant band can pull a mark far out, and the centre too.", "Densities of states are of both spins, and are converged to about 5%, except beside narrow peaks and in dips. Those at the Fermi level are averaged over about 0.1 eV, so beside a steep edge they take in its tail.", "The rest of the states lies in shells that aren't named, such as most elements' outer s, or in no orbital, as between the atoms. Most metals' empty p shells aren't projected on, so their neighbours' counts and shares take in part of that weight.", "These states are calculated without spin–orbit coupling, which would split Hf 5d."], "values": {"filled_shells": {"Hf 5d": {"electrons_per_atom": 3.1, "centre_eV": -1.67, "lower_mark_eV": -3.4, "upper_mark_eV": -0.5}}, "states_at_the_fermi_level_per_eV_per_atom": 0.67, "mean_states_per_eV_per_atom_in_ranges_from_the_fermi_level": {"−1.5 to 0 eV": 1.11, "−0.3 to 0 eV": 0.65, "0 to 0.3 eV": 0.78, "0 to 1.5 eV": 1.03}, "shares_at_the_fermi_level_percent": {"Hf 5d": 82, "the rest": 18}, "states_at_the_fermi_level_per_eV_per_atom_of_its_element": {"Hf 5d": 0.54}}, "structure": {"cell": {"a": 4.974, "c": 3.089}, "sites": [["Hf", "1a", 0, 0, 0], ["Hf", "2d", "1/3", "2/3", 0.5]], "relaxed_in": "r²SCAN", "starting_structure": "a calculated one from the Open Quantum Materials Database"}, "ground_state": {"method": "r²SCAN", "program": "our DFT code", "energy_above_hull_meV_per_atom": 34, "magnetic_order": "none"}, "notes_on_the_results": {"notes": ["Within 1.5 eV of the Fermi level the density of states, per eV and atom and averaged over about 0.1 eV, is highest (1.56) at −0.85 eV. It stays above half of that from −1.68 to −0.38 eV, which reaches beyond those 1.5 eV. Within 1.5 eV of the Fermi level it is lowest (0.64) at −0.25 eV.", "The remaining notes are on the crystal's structure and ground state.", "Another structure of this formula, a measured one (COD 1539076) in space group P6_3/mmc, lies 34 meV per atom below the crystal."]}, "run_times": {"this_property": ["Our DFT code, r²SCAN single point with density of states (3 atoms, 768 k-points, 4,725-point k-mesh for the density of states): 17 s on 4 vCPUs (AMD EPYC)."]}}